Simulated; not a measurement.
{"formula": "La2Si2O7", "space_group": "P1", "property": "point defect", "of": {"defect": "P on Si's site", "site": ["Si", "1a", 0.4614, 0.8725, 0.0539]}, "method": {"name": "DD-RSH-CAM supercell at one k-point, with the atoms held where r²SCAN left them after a search in PBEsol, and corrected for its size", "program": "VASP 6.6.1, with our DFT code for the band gap and the permittivities, and pydefect 0.10.1 for the correction", "known_error": "Seventeen donors' levels were 0.19 eV from measured ones on average, but the six deeper than 0.1 eV were 0.4 off and the worst 1.7."}, "notes": ["VASP then ran DD-RSH-CAM on four of the defect's structures and on the perfect cell, with the atoms held. Those are the states that were stable in r²SCAN or might become so, and the hybrid hasn't tested any other charge. The valence-band top is the perfect cell's highest level, moved by r²SCAN's step from its k-point to the true top, and the gap of 7.9 eV is DD-RSH-CAM's by our DFT code. DD-RSH-CAM's share of exact exchange falls from 100% at short range to 29% at long range, which is the inverse of the crystal's electronic permittivity, and is half way between at 0.3 Å.", "Only the nearest neighbours are listed, so longer bonds may be left out.", "In our tests on nine oxides of Zn, Cd or main-group metals, DD-RSH-CAM's gap was always wider than the measured one, by 0.7 eV on average. So this gap may be too wide, and levels may lie nearer one edge or both than is given.", "The remaining notes are on the crystal's structure and ground state.", "The gap in r²SCAN is typically 20 to 30% too narrow, by our tests."], "caution": "Some of these results are doubtful; see the notes after them.", "values": {"host_band_gap_eV": 7.87, "stable_charges": [1, -1], "transition_levels": [{"charges": "+1/-1", "above_valence_band_eV": 6.36, "below_conduction_band_eV": 1.5}]}, "structure": {"cell": {"a": 6.768, "b": 6.952, "c": 6.988, "alpha": 63.68, "beta": 88.03, "gamma": 88.82}, "sites": [["La", "1a", 0, 0, 0], ["La", "1a", 0.0624, 0.5271, 0.481], ["La", "1a", 0.3081, 0.003, 0.4921], ["La", "1a", 0.5745, 0.4412, 0.8538], ["Si", "1a", 0.1111, 0.4818, 0.9661], ["Si", "1a", 0.4614, 0.8725, 0.0539], ["Si", "1a", 0.5766, 0.4371, 0.3561], ["Si", "1a", 0.8082, 0.0183, 0.497], ["O", "1a", 0.0267, 0.6077, 0.0987], ["O", "1a", 0.2397, 0.6227, 0.7421], ["O", "1a", 0.2565, 0.2794, 0.0967], ["O", "1a", 0.3138, 0.9631, 0.857], ["O", "1a", 0.3205, 0.8202, 0.2652], ["O", "1a", 0.3667, 0.3552, 0.4779], ["O", "1a", 0.5556, 0.6257, 0.107], ["O", "1a", 0.6385, 0.0407, 0.01], ["O", "1a", 0.6437, 0.8488, 0.6441], ["O", "1a", 0.6755, 0.2317, 0.3233], ["O", "1a", 0.7085, 0.5079, 0.4982], ["O", "1a", 0.9316, 0.3906, 0.874], ["O", "1a", 0.9541, 0.9165, 0.3747], ["O", "1a", 0.9636, 0.1155, 0.6073]], "relaxed_in": "r²SCAN", "starting_structure": "a guess, made by putting other elements into another crystal's structure, and relaxing or resizing it with learned potentials"}, "ground_state": {"method": "r²SCAN", "program": "our DFT code", "energy_above_hull_meV_per_atom": 18, "magnetic_order": "none"}, "notes_on_the_results": {"notes": ["Charges from +1 to −1 were calculated, in a supercell of 66 atoms whose images lie 9.6 Å apart. There, at one mean-value k-point, away from Γ, VASP relaxed 14 defect structures with PBEsol, and then, with r²SCAN, the best at each charge that the defect held. A relaxation stops, often at its first step in the second functional, once it is predicted to gain under 4 meV more in the first or 8 meV in the second, and that gain is counted. One that runs out of steps may have up to 50 meV left. The size correction (after Kumagai and Oba) uses a static permittivity of 11.5 to 14.9 by axis. Of three sites it is on the one that is lowest at a charge of +1, by 0.22 and 0.58 eV in PBEsol. Its other charges were started only there, and on another site its levels may differ. Of the four sites that Si has, only three were calculated.", "As the Fermi level rises through the gap, the defect's charge goes from +1 to −1. (+1/−1) lies 6.36 eV above the valence-band top and 1.50 eV below the conduction-band bottom. It takes more than one electron at once (negative U), and there the charge 0 lies 0.41 eV higher.", "Counting from the valence-band top, the study from r²SCAN's energies, in HSE06's gap of 6.2 eV, has (+1/−1) at 4.83 eV. That puts (+1/−1) 1.33 eV below HSE06's conduction-band bottom.", "At a charge of +1, it has 4 O at 1.51 to 1.62 Å, where Si had 4 O at 1.61 to 1.70 Å. At a charge of −1, it has 3 O at 1.57 to 1.70 Å, where Si had 4 O at 1.61 to 1.70 Å (of which 1 O is now 2.80 Å away), and one O atom has moved 1.8 Å away from the defect's site.", "At a charge of −1, DD-RSH-CAM leaves a force of 1.0 eV/Å, net of any in the perfect cell, on an atom, so that state might gain up to some tenths of an eV by relaxing.", "Much of the conduction-band bottom lies on La, whose 4f levels r²SCAN misplaces, so the defect's levels are less sure than usual.", "The remaining notes are on the crystal's structure and ground state.", "The crystal lies 18 meV per atom above another structure of this formula, in space group P4_1."]}, "run_times": {"this_property": ["Our DFT code, r²SCAN DFPT permittivity and Born charges with their ground state (22 atoms, 36 k-points, further k-points of its own for the field's response): 20 s on 16 vCPUs (AMD EPYC).", "Our DFT code, RPA@r²SCAN dielectric matrix at one q-point with its ground state (22 atoms, 4 k-points, 1,229 empty bands, 150 eV screening cutoff): 1.7 min on 16 vCPUs (Intel Xeon).", "Our DFT code, DD-RSH-CAM single point (22 atoms, 3×3×3 k-mesh): 2.9 min on 16 vCPUs (Intel Xeon).", "Our DFT code, DD-RSH-CAM's screened stand-in single point with band energies (22 atoms, 3×3×3 k-mesh, bands at 2 k-points): 5.8 min on 16 vCPUs (Intel Xeon).", "Our DFT code, r²SCAN single point (22 atoms, 36 k-points): 34 s on 4 vCPUs (Intel Xeon).", "Our DFT code, HSE06 single point with band energies (22 atoms, 3×3×3 k-mesh, bands at 2 k-points): 97 s on 16 vCPUs (AMD EPYC).", "Our DFT code, r²SCAN single point with band energies (22 atoms, 72 k-points, bands at 4 k-points): 18 s on 16 vCPUs (Intel Xeon).", "Our DFT code, r²SCAN DFPT Γ-point phonons, permittivity and Born charges with their ground state (22 atoms, 36 k-points, further k-points of its own for the field's response): 75 s on 16 vCPUs (AMD EPYC).", "pydefect, finite-size charge corrections, 23 runs: 2 to 3 s each on 4 vCPUs, summing to 57 s.", "Its runs, timed or not, include those on the perfect crystal, and the semilocal search for the defect's structures."]}}